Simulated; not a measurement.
{"film": "amorphous Sc₂O₃", "guest": "Ta", "charge": "0", "method": "Plane-wave PAW DFT in our DFT code, at Γ, in fixed periodic cells with one added atom of the guest. Many starts were proposed by a learned potential, and r²SCAN found every structure here, with a cutoff of 330 eV, coarse grids and a held total spin. Energies are single points at those structures, with a free spin and the program's search for lower electronic states, in r²SCAN, r²SCAN+rVV10 and PBEsol at 570 eV, and in HSE06 and DD-PBE0 at 510 eV. (The cutoffs are smooth, and the program's warnings quote their upper ends, 10% higher.) Another method may prefer another site, spin or path than r²SCAN's. DD-PBE0 is PBE0 with 1/ε∞ of exact exchange, here 0.23. A full shell with a wide gap was tested for a magnetic state only in r²SCAN. There is no spin–orbit coupling, and no thermal or zero-point term. A cell's highest filled and lowest empty Kohn–Sham levels are given where they lie at the guest, shifted for its images, which can put them outside the gap.", "cells": "The film is modelled by 6 periodic cells, with no surface, which were chosen from 11 for a low energy and a wide gap. First the learned potential PET-MAD-S 1.6 quenched them from the melt at a median rate of about 300 K/ps, with springs to keep hot anions from pairing. r²SCAN, in an earlier build of our DFT code, then aged each by keeping whichever of over 100 local disturbances lowered it, and r²SCAN+rVV10 relaxed it to zero stress. This record uses 1 of them. Cell 2 is left out, as its film partly crystallised during the searches.", "check_against_measurements": "This film and charge haven't been checked. In the method's main check, which it missed, singly charged ions' barriers in SiO₂ and As₂Se₃ were about a quarter too low. Six looser comparisons were from 56% too low to 31% too high, and four disputed or doubtful measurements were missed by factors of 2 to 9.", "known_errors": "Cells' barriers scatter by a median 21% of their mean. A missed chain leaves a barrier too high, and a missed site too low. Searched twice as hard from another seed, 11 barriers under 2.8 eV moved by a mean of 7% (37% at worst). Higher ones are usually too high: 11 moved by a mean of 12% (39% at worst), mostly downwards. The RPA, at r²SCAN's structures, differed from 113 full shells' barriers by a mean of 4%, and VASP's r²SCAN from 14 barriers by 1%. In cells four times as large, 9 barriers at charge +1 moved by a mean of 1.4%, and 3 other saddles weren't found again. Real films have rarer and deeper traps, and other defects, than a few small cells do.", "film_alone": {"atoms_in_a_cell": {"O": 63, "Sc": 42}, "density_g_per_cm3": 3.89, "r²SCAN_permittivity_at_Γ_as_a_median_of_three_cells": {"static": 20.17, "optical": 4.29}, "gap_at_Γ_eV": {"r²SCAN": 4.3, "r²SCAN+rVV10": 4.28, "PBEsol": 3.77, "HSE06": 5.52, "DD-PBE0": 6.09}}, "definitions": "A cell's barrier is the highest top on the lowest chain of hops found that takes the guest from its lowest site to a site at least 10 Å away, and counts from the lowest site. The search, in r²SCAN, pulled the guest from the low sites in many directions, ran elastic bands between some of them, converged the saddles that mattered, and relaxed to both sides of each. The other methods were run only at the first site and r²SCAN's one or two highest tops, so they can miss their own highest. It's that atom's own barrier, with no field and no other defect. The charge is the whole cell's, and the barrier has no correction for its images. The film's strain energy is that of its atoms as they stand, with the guest taken away, over the untouched film. Its lasting change compares the last site with the first, each emptied and relaxed. Two of the film's atoms count as bonded up to 0.33 Å over their covalent radii's sum, unless both are Si, Ge, B or P and they share two or more N, O or C neighbours. A bond is listed as broken or made only if their distance also changes by over 0.5 Å, and a metal's contacts with metals, Si or Ge aren't listed.", "methods_spread_percent_of_r²SCAN's": 11, "rates": {"about": "log₁₀ of the rate a second of such a move, from each method's mean barrier, with an assumed prefactor of 10¹³ a second, no field, and the film and the charge unchanged. An error of 0.2 eV is 1.5 powers of ten at 400 °C.", "100 °C": {"r²SCAN": -35.5, "r²SCAN+rVV10": -36.0, "PBEsol": -33.2, "HSE06": -38.5, "DD-PBE0": -38.3, "r²SCAN's_slowest_and_fastest_cells": [-35.5, -35.5]}, "400 °C": {"r²SCAN": -13.9, "r²SCAN+rVV10": -14.2, "PBEsol": -12.6, "HSE06": -15.5, "DD-PBE0": -15.5, "r²SCAN's_slowest_and_fastest_cells": [-13.9, -13.9]}}, "notes_on_the_results": {"doubts": ["At the lowest site in cell 1, in r²SCAN, r²SCAN+rVV10, PBEsol, HSE06 and DD-PBE0, an electron lies in the film, away from the guest."]}, "run_times": ["further relaxations at one charge, in r²SCAN at the searches' cutoff, in our DFT code (106 atoms): 167 s on one H100.", "a stretch of the search for hops, in r²SCAN at the searches' cutoff, in our DFT code, 7 runs (106 atoms): 634 to 4,228 s each on one H100.", "searches for saddles and their ends with a learned potential, and not DFT, 4 runs (106 atoms): 763 to 820 s each on one shared H100.", "saddles from proposed paths, in r²SCAN at the searches' cutoff, in our DFT code, 2 runs (106 atoms): 148 to 393 s each on one H100.", "relaxations of the film with the guest taken out, in r²SCAN at the searches' cutoff, in our DFT code, 2 runs (105 atoms): 352 to 518 s each on 4 vCPUs (AMD EPYC 9755).", "single points in r²SCAN, with the search for lower states, in our DFT code, 5 runs (105 to 106 atoms): 103 to 1,155 s each on 8 vCPUs (AMD EPYC 9755).", "bands that could complete a lower chain, in r²SCAN at the searches' cutoff, in our DFT code (106 atoms): 54 s on one H100.", "single points in r²SCAN, then r²SCAN+rVV10, then PBEsol, with the search for lower states, in our DFT code, 3 runs (106 atoms): 398 to 502 s each on 8 vCPUs (AMD EPYC 9755).", "single points in HSE06, then DD-PBE0, with the search for lower states, in our DFT code, 3 runs (106 atoms): 34 to 47 s each on one H100."]}